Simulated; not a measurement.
{"formula": "KAu2SbS4", "space_group": "I222", "property": "refractive index and optical absorption", "method": {"name": "r²SCAN+rVV10 by independent particles, moved to HSE06's gap, without excitons, local fields, phonons or spin–orbit coupling", "program": "dft", "known_error": "In our tests on 54 crystals with direct gaps over 1.2 eV, it missed the refractive index measured below the gap by 3% on average, while Abbe numbers were about a quarter too high, and absorption near the edge was often only half the measured."}, "notes": ["Local fields, which are strong in a molecule or a molecular ion, would lower the index most along its bonds, and can halve the birefringence. If p, d or f levels of Au and Sb form a band edge, spin–orbit coupling mixes them, which can brighten a weak or forbidden transition, though not one that parity forbids, and can shrink the spread between polarisations.", "The onsets share the error of HSE06's gap. In our tests on 150 semiconductors to which it gave 1 to 4 eV, HSE06 missed the measured gap by 0.3 eV on average, and was up to about 1 eV too narrow in ionic ones.", "Coordinates of k are in the reciprocal axes of the conventional cell.", "The remaining notes are on the crystal's structure and ground state.", "Without spin–orbit coupling, a narrow gap in r²SCAN+rVV10 of a compound of Sb, Te, Hg or Tl can be too wide as well as too narrow."], "caution": "Some of these results are doubtful; see the notes after them.", "values": {"refractive_index_at_long_wavelengths": 2.49, "electronic_permittivity": 6.2, "refractive_index_at_589_nm": 2.8, "refractive_index_at_589_nm_by_polarisation": {"along a": 2.92, "along b": 2.86, "along c": 2.61}, "birefringence_at_long_wavelengths": 0.26, "birefringence_at_589_nm": 0.302, "abbe_number": null, "onset_of_direct_absorption_at_1_per_μm_eV": 2.33, "onset_above_band_gap_eV": 0.64, "onset_of_direct_absorption_at_10_per_μm_eV": 2.59, "direct_absorption_at_589_nm_per_μm": 0.22, "efficiency_of_an_ideal_solar_cell_0.5_μm_thick_by_direct_absorption_percent": 13.1}, "structure": {"cell": {"a": 6.398, "b": 8.044, "c": 8.287}, "sites": [["K", "2a", 0, 0, 0], ["Au", "4j", 0, 0.5, 0.1799], ["Sb", "2c", 0, 0, 0.5], ["S", "8k", 0.2091, 0.1712, 0.3297]], "relaxed_in": "r²SCAN+rVV10", "starting_structure": "a calculated one from the Alexandria database"}, "ground_state": {"method": "r²SCAN+rVV10", "program": "dft", "energy_above_hull_meV_per_atom": 68, "magnetic_order": "none"}, "notes_on_the_results": {"notes": ["Every transition is moved up by 0.58 eV, which makes the least direct gap 1.74 eV, as in HSE06. The band gap in HSE06 is 1.69 eV, and without phonons nothing is absorbed between the two.", "The transition across r²SCAN+rVV10's least direct gap, at the zone-boundary point k = (0, 0, 1), is forbidden or nearly so: its Kane energy 2|p|²/m is under 0.01 eV. The first transition at that point whose mean Kane energy is 1 eV or more lies 0.97 eV higher.", "Direct absorption that is under 1 per μm, but can still matter in a thick piece, begins at the least direct gap of 1.74 eV.", "Some polarisation reaches 1 per μm at 2.30 eV, and at 2.39 eV all of them do, a spread of 0.09 eV. By axis, it is first reached at 2.39 eV along a, 2.30 eV along b and 2.32 eV along c.", "Up to 9 eV, the mean ε₂, smoothed by 0.1 eV, has peaks of 2.7 at 2.7 eV, 5.1 at 3.3 eV, 9.5 at 5.4 eV and 7.0 at 6.6 eV.", "Light of 589 nm lies above the direct gap, so the index there is the real part of a complex one, which we haven't tested and which can change fast with the wavelength. The mean index rises by 0.3224 from 656 to 486 nm, for an Abbe number of 5.6, which doesn't count, since the crystal absorbs at or near those wavelengths.", "Sunlight (AM1.5G) offers 22.7 mA/cm² above the band gap of 1.69 eV, of which a film 500 nm thick on a mirror, with no reflection at its front, absorbs 10.4. With only the radiative loss of a perfect absorber with that gap, a film's efficiency would be 13.1%."]}, "run_times": {"this_property": ["HSE06 single point with band energies (8 atoms, 5×5×5 k-mesh, bands at 6 k-points): 62 s on 16 vCPUs (Intel Xeon).", "r²SCAN+rVV10 single point with independent-particle optics (8 atoms, 96 k-points, 48-point k-mesh for the optics, 82 bands, k·p interpolation between the k-points): 52 s on 4 vCPUs (Intel Xeon).", "r²SCAN+rVV10 single point with independent-particle optics (8 atoms, 96 k-points, 1 k-point for the optics, 13 empty bands): 46 s on 4 vCPUs (Intel Xeon).", "Together these used 23 vCPU-minutes."]}}